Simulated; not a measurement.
{"formula": "Pb2SbBr", "space_group": "R-3m", "property": "plasma frequency and Fermi velocity", "method": {"name": "r²SCAN+rVV10", "program": "The DFT code and BoltzTraP2 26.3.1", "known_error": "In our tests on 28 metals, its plasma frequencies missed the measured ones by 13% in the median and were mostly too high, most of all in the magnets Fe and FeSn, at 1.7 and 2.6 times the measured."}, "caution": "Some of these results are doubtful; see the notes after them.", "values": {"plasma_frequency_eV": null, "rms_fermi_velocity_1e5_m_per_s": null, "resistivity_times_mean_free_path_1e-16_ohm_m2": null}, "structure": {"cell": {"a": 4.554, "c": 22.083}, "sites": [["Pb", "6c", 0, 0, 0.2577], ["Sb", "3a", 0, 0, 0], ["Br", "3b", 0, 0, 0.5]], "relaxed_in": "r²SCAN+rVV10", "starting_structure": "a calculated one from the Alexandria database"}, "ground_state": {"method": "r²SCAN+rVV10", "program": "dft", "energy_above_hull_meV_per_atom": 0, "magnetic_order": "none"}, "notes_on_the_results": {"notes": ["BoltzTraP2 interpolated the bands from 1248 irreducible k-points. The sums over the Fermi surface are at 300 K, without spin–orbit coupling. The plasma frequency is Drude's, unscreened. All electrons are taken to have one mean free path λ, which isn't calculated. Correlations that make electrons heavier are left out. The figures below failed a check, so they are only a guide, and aren't given as values.", "The plasma frequency is 0.12 eV in the ab plane and 0.10 along c, with a root mean square of 0.12. The root-mean-square velocity is 3.80 × 10⁵ m/s. On their own k-mesh, these sums have 0.001 states per eV and atom at the Fermi level.", "The resistivity times λ is 14000 × 10⁻¹⁶ Ω m² in the ab plane and 16000 along c, with a harmonic mean of 14000. A product of over 999 isn't given as a value, since it is only rough, and the k-mesh's noise can make it far too low.", "With under 0.02 states per eV and atom at the Fermi level the sums are unsure, since the k-meshes may miss or misjudge such small pockets of carriers. The valence and conduction bands overlap by next to nothing, if at all, so the number of carriers depends strongly on the temperature.", "A plasma frequency under 0.2 eV may be mostly the k-mesh's noise.", "The remaining notes are on the crystal's structure and ground state.", "The ground state's bands, in r²SCAN+rVV10, touch or overlap only slightly, and that functional can close a real gap.", "Spin–orbit coupling takes the ground state's density of states at the Fermi level from 0.00 to 0.03 per eV per atom."]}, "run_times": {"this_property": ["r²SCAN+rVV10 single point with band energies, 2 runs (4 atoms, 392 k-points): 11 s (bands at 58 k-points) and 16 s (bands at 169 k-points) on 4 vCPUs (Intel Xeon).", "r²SCAN+rVV10 single point with band energies, 5 runs (4 atoms, 392 k-points): from 3 s (bands at 320 k-points) to 13 s (bands at 1,248 k-points) on 16 vCPUs, summing to 30 s.", "BoltzTraP2, band interpolation and Boltzmann transport, 4 runs (4 atoms, 2 bands): from 3 s (58 irreducible k-points) to 8 s (1,248 irreducible k-points) on 4 vCPUs (Intel Xeon), summing to 18 s.", "Together these used 11 vCPU-minutes."]}}